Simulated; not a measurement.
{"formula": "Pd3Cu2In", "space_group": "Cmmm", "property": "orbital make-up of the electronic states", "method": {"name": "r²SCAN, with Löwdin's projections of the states", "program": "our DFT code", "known_error": "In our tests on 61 crystals, our DFT code and VASP agreed within 0.05 eV on a centre and 1 point on a share nine times in ten, but another choice of orbitals often changes a share by 10 to 60% of itself, and typically moves a centre by 0.1 eV, or by 0.3 for an early metal's d and 0.7 for a metal's p."}, "notes": ["Our DFT code projects the states on free atoms' orbitals, made orthogonal by Löwdin's method, and our own script averages over energy, so counts and shares are approximate.", "A shell's centre is the mean energy of the middle 80% of its filled states, over all its element's atoms, and its marks are the means around their 10% and 90% points. Its count includes its share of the bonds, so a formally empty shell has one too.", "Energies are from the Fermi level, and states are counted down to −12 eV, or −17 for In 5s and In 5p. A shell may have gaps between its marks, so its centre is a mean and needn't be a level. Weight in a distant band can pull a mark far out, and the centre too.", "Densities of states are of both spins, and are converged to about 5%, except beside narrow peaks and in dips. Those at the Fermi level are averaged over about 0.1 eV, so beside a steep edge they take in its tail.", "The rest of the states lies in shells that aren't named, such as most elements' outer s, or in no orbital, as between the atoms. Most metals' empty p shells aren't projected on, so their neighbours' counts and shares take in part of that weight.", "These states are calculated without spin–orbit coupling, which would split In 5p."], "values": {"filled_shells": {"Pd 4d": {"electrons_per_atom": 9.4, "centre_eV": -3.01, "lower_mark_eV": -4.8, "upper_mark_eV": -1.2}, "Cu 3d": {"electrons_per_atom": 9.8, "centre_eV": -2.29, "lower_mark_eV": -4.0, "upper_mark_eV": -1.2}, "In 5s": {"electrons_per_atom": 1.1, "centre_eV": -6.49, "lower_mark_eV": -8.8, "upper_mark_eV": -1.7}, "In 5p": {"electrons_per_atom": 2.1, "centre_eV": -3.95, "lower_mark_eV": -7.0, "upper_mark_eV": -0.8}}, "states_at_the_fermi_level_per_eV_per_atom": 0.26, "mean_states_per_eV_per_atom_in_ranges_from_the_fermi_level": {"−1.5 to 0 eV": 1.05, "−0.3 to 0 eV": 0.25, "0 to 0.3 eV": 0.28, "0 to 1.5 eV": 0.3}, "shares_at_the_fermi_level_percent": {"Pd 4d": 33, "In 5p": 22, "Cu 3d": 16, "In 5s": 4, "the rest": 25}, "states_at_the_fermi_level_per_eV_per_atom_of_its_element": {"Pd 4d": 0.17, "Cu 3d": 0.12, "In 5s": 0.054, "In 5p": 0.35}}, "structure": {"cell": {"a": 4.175, "b": 12.509, "c": 6.683}, "sites": [["Pd", "4k", 0, 0, 0.2264], ["Pd", "8n", 0, 0.3346, 0.2365], ["Cu", "2b", 0.5, 0, 0], ["Cu", "2c", 0.5, 0, 0.5], ["Cu", "4i", 0, 0.1693, 0], ["In", "4j", 0, 0.1569, 0.5]], "relaxed_in": "r²SCAN", "starting_structure": "a calculated one from the Alexandria database"}, "ground_state": {"method": "r²SCAN", "program": "our DFT code", "energy_above_hull_meV_per_atom": 19, "magnetic_order": "none"}, "notes_on_the_results": {"notes": ["Within 1.5 eV of the Fermi level the density of states, per eV and atom and averaged over about 0.1 eV, is highest (2.73) at the lower end of that range. Within 1.5 eV of the Fermi level it is lowest (0.24) at −0.15 eV."]}, "run_times": {"this_property": ["Our DFT code, r²SCAN single point with density of states (12 atoms, 486 k-points, 2,890-point k-mesh for the density of states): 55 s on 16 vCPUs (AMD EPYC)."]}}